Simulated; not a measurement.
{"material": "amorphous Zn₀.₆Sc₀.₄O₁.₂ on GaN", "family": "amorphous insulators on GaN and silicon carbide", "design": {"channel": "GaN", "host": "Zn", "guest": "Sc", "share": 0.4, "nitrogen": 0}, "what": "one cell of amorphous Zn₀.₆Sc₀.₄O₁.₂", "formula": "Sc22Zn33O66", "method": "Quenched from the melt with the learned potential PET-MAD, which also gave the vibrations, and relaxed with its cell in r²SCAN (our DFT code). The gap with vibrations is from one snapshot, so its difference from the gap at rest is noisy. A gap is at Γ. It passes over one filled level for every 20 anions, and up to as many empty ones that are spread over fewer than ten atoms. The optical permittivity is from r²SCAN in VASP.", "check_against_measurements": {"summary": "Barriers for holes were compared with 18 photoemission values from three groups, mostly of simple oxides on GaN. A change of insulator within one group's values was 0.63 eV off, against 1.03 eV for predicting no change, but among the metal oxides alone it was hardly better than predicting no change. Barriers for electrons failed the same check (1.6 eV off, no better than no change), and oxynitrides, the interface's own dipole and the other properties are unchecked.", "properties": {"barrier for holes": {"bar": "missed, with an error in a change of 0.63 eV, where 0.5 was allowed and predicting no change gives 1.03", "least_change_taken_as_resolved": "0.65 eV"}}, "failed": {"barrier for electrons": "an error in a change of 1.63 eV, against a bar of 0.50 and 1.60 for predicting no change"}}, "known_limit": "Against 12 measured cases on GaN and SiC, ten of this method's conduction edges were within about 0.8 eV, as often high as low. MgO's was about 3 eV too low, and that of an oxide of Al and Ti 1.5 eV too high. So a change in the barrier for electrons between insulators was no better than predicting none.", "caveats": ["By our own rule, a cell is partly crystallised if its cations' strongest Bragg peak is over half a perfect crystal's. Glassy ones have 0.15 to 0.4 of it, and some lie between.", "The hybrid's gaps of these glasses can miss those of real films by about 2 eV either way. Silica's is 9.9 eV against a measured 8.9 (Afanas'ev and Stesmans, 2000), and MgO's barriers on GaN are 2.3 eV for holes and 0.1 for electrons, against a measured 1.2 and 2.8 (Supardan and colleagues, 2019)."], "quench_ps": 15.3, "partly_crystallised": false, "density_g_cm3": 4.677, "optical_permittivity_zz": 4.097, "gap_ev": {"r2scan": 2.507, "hse06": 3.626, "dielectric_dependent_pbe0": 4.307, "dielectric_dependent_pbe0_with_vibrations": 4.13}, "cations": {"Sc": {"anions_around": 5.773, "median_bond_angstrom": 2.106}, "Zn": {"anions_around": 3.97, "median_bond_angstrom": 1.973}}, "largest_force_left_ev_angstrom": 0.028, "structure_from_learned_potential": {"lattice_angstrom": [[11.423, 0.0, 0.0], [0.0, 11.423, 0.0], [0.0, 0.0, 11.423]], "sites_fractional": [["O", 0.085, 0.9914, 0.9569], ["O", 0.6026, 0.5251, 0.4813], ["O", 0.7248, 0.012, 0.6312], ["O", 0.5907, 0.8286, 0.4305], ["O", 0.3514, 0.3352, 0.9248], ["O", 0.6642, 0.3421, 0.338], ["O", 0.4401, 0.5854, 0.9484], ["Zn", 0.6396, 0.1626, 0.901], ["Zn", 0.3105, 0.5969, 0.0488], ["Zn", 0.3933, 0.786, 0.9638], ["O", 0.1368, 0.794, 0.7473], ["O", 0.7485, 0.88, 0.8905], ["O", 0.9877, 0.5362, 0.9708], ["O", 0.5215, 0.0339, 0.8946], ["Sc", 0.964, 0.5791, 0.3637], ["O", 0.0044, 0.5253, 0.728], ["Zn", 0.3071, 0.0627, 0.5856], ["Sc", 0.1399, 0.5047, 0.6173], ["Zn", 0.1208, 0.1846, 0.7066], ["Zn", 0.2157, 0.3282, 0.0174], ["O", 0.9594, 0.4972, 0.1988], ["Zn", 0.0818, 0.0729, 0.4201], ["Zn", 0.2032, 0.9381, 0.8455], ["Sc", 0.0579, 0.6491, 0.8446], ["Zn", 0.3613, 0.4847, 0.8321], ["Zn", 0.8017, 0.7081, 0.9234], ["Sc", 0.6726, 0.4406, 0.788], ["Zn", 0.2832, 0.7193, 0.6993], ["O", 0.6723, 0.5863, 0.8805], ["Sc", 0.8937, 0.6262, 0.6237], ["Sc", 0.0886, 0.5782, 0.1128], ["Sc", 0.9065, 0.9603, 0.9325], ["Zn", 0.848, 0.0285, 0.2135], ["O", 0.0428, 0.6104, 0.5179], ["Zn", 0.7632, 0.1255, 0.4561], ["Zn", 0.4419, 0.2831, 0.719], ["Sc", 0.4411, 0.5193, 0.5373], ["O", 0.7731, 0.637, 0.082], ["O", 0.8954, 0.7145, 0.7843], ["O", 0.2291, 0.5643, 0.763], ["Zn", 0.6899, 0.2986, 0.1735], ["O", 0.1394, 0.6255, 0.2868], ["Sc", 0.3266, 0.9133, 0.1767], ["O", 0.8381, 0.006, 0.3717], ["O", 0.8068, 0.3758, 0.9034], ["Sc", 0.5449, 0.6742, 0.7878], ["Zn", 0.5235, 0.4327, 0.2739], ["O", 0.6556, 0.7405, 0.6678], ["O", 0.4073, 0.7952, 0.7923], ["Zn", 0.6581, 0.6841, 0.4982], ["Sc", 0.848, 0.4792, 0.0527], ["O", 0.1849, 0.0179, 0.6984], ["Sc", 0.0495, 0.9109, 0.6377], ["Sc", 0.0033, 0.3182, 0.2471], ["O", 0.1728, 0.3344, 0.3237], ["O", 0.9297, 0.9696, 0.7548], ["O", 0.4055, 0.5321, 0.3336], ["O", 0.9808, 0.2358, 0.7948], ["Zn", 0.4193, 0.8252, 0.4872], ["O", 0.8957, 0.8092, 0.5801], ["O", 0.0871, 0.9038, 0.4602], ["Sc", 0.5937, 0.6169, 0.0599], ["Zn", 0.9016, 0.8627, 0.4241], ["O", 0.1068, 0.3303, 0.5955], ["O", 0.4428, 0.2623, 0.2785], ["O", 0.344, 0.7446, 0.1286], ["Zn", 0.8511, 0.7685, 0.1621], ["Zn", 0.9191, 0.3929, 0.7699], ["Sc", 0.1397, 0.7976, 0.3322], ["Zn", 0.5371, 0.252, 0.4292], ["O", 0.3871, 0.6865, 0.5716], ["O", 0.5002, 0.5099, 0.7215], ["O", 0.8503, 0.3083, 0.1272], ["O", 0.4453, 0.9666, 0.595], ["Zn", 0.613, 0.8461, 0.2631], ["O", 0.9408, 0.8047, 0.0194], ["O", 0.4499, 0.3267, 0.5464], ["Sc", 0.0981, 0.0836, 0.1151], ["O", 0.3095, 0.9326, 0.9823], ["Zn", 0.1077, 0.8371, 0.043], ["O", 0.5898, 0.1918, 0.0728], ["O", 0.1647, 0.6886, 0.9886], ["Zn", 0.5004, 0.3374, 0.0044], ["O", 0.2963, 0.2176, 0.6756], ["O", 0.2697, 0.472, 0.5071], ["O", 0.0322, 0.1419, 0.2735], ["Zn", 0.4004, 0.0786, 0.0106], ["O", 0.224, 0.4702, 0.1121], ["Zn", 0.5293, 0.1203, 0.2303], ["O", 0.5702, 0.2962, 0.8246], ["O", 0.0748, 0.2548, 0.0573], ["Sc", 0.6264, 0.9241, 0.0125], ["O", 0.284, 0.1089, 0.1365], ["Zn", 0.4711, 0.948, 0.7591], ["O", 0.5726, 0.6889, 0.2158], ["O", 0.1437, 0.9099, 0.1942], ["O", 0.7969, 0.1212, 0.8745], ["O", 0.9121, 0.0747, 0.0724], ["O", 0.9238, 0.3869, 0.396], ["O", 0.7957, 0.2497, 0.562], ["O", 0.3238, 0.8293, 0.3439], ["O", 0.7882, 0.467, 0.6588], ["Sc", 0.2638, 0.2963, 0.5108], ["Sc", 0.7832, 0.8584, 0.71], ["Zn", 0.2414, 0.4901, 0.323], ["Sc", 0.7513, 0.4264, 0.4777], ["O", 0.2497, 0.1293, 0.4372], ["Sc", 0.9057, 0.2303, 0.9693], ["O", 0.8147, 0.5999, 0.4583], ["O", 0.6009, 0.0995, 0.3943], ["Zn", 0.9661, 0.2775, 0.5182], ["O", 0.7364, 0.9015, 0.1565], ["O", 0.9477, 0.7549, 0.3002], ["Zn", 0.603, 0.9767, 0.5179], ["Zn", 0.4152, 0.6883, 0.2763], ["Sc", 0.856, 0.1236, 0.6971], ["O", 0.5001, 0.9666, 0.161], ["O", 0.9966, 0.1097, 0.5717], ["Zn", 0.2811, 0.2101, 0.2757], ["O", 0.5635, 0.7755, 0.9724], ["O", 0.5924, 0.4378, 0.1083]]}, "structure_after_r2scan": {"lattice_angstrom": [[11.569, 0.22, -0.235], [0.22, 11.51, 0.067], [-0.235, 0.067, 11.214]], "sites_fractional": [["O", 0.0812, 0.9902, 0.9567], ["O", 0.6029, 0.525, 0.4908], ["O", 0.7255, 0.0192, 0.6202], ["O", 0.5847, 0.8297, 0.4279], ["O", 0.3508, 0.3362, 0.9301], ["O", 0.6598, 0.3432, 0.3391], ["O", 0.436, 0.5946, 0.9483], ["Zn", 0.6419, 0.1587, 0.9054], ["Zn", 0.3098, 0.5973, 0.0505], ["Zn", 0.3973, 0.7821, 0.9655], ["O", 0.1329, 0.7947, 0.7478], ["O", 0.7445, 0.8865, 0.8864], ["O", 0.9911, 0.5395, 0.9707], ["O", 0.5161, 0.0414, 0.898], ["Sc", 0.9613, 0.5812, 0.3623], ["O", 0.0049, 0.5247, 0.7306], ["Zn", 0.3062, 0.0606, 0.5913], ["Sc", 0.138, 0.5002, 0.6218], ["Zn", 0.1229, 0.1838, 0.7088], ["Zn", 0.2163, 0.3294, 0.0215], ["O", 0.9673, 0.4972, 0.1989], ["Zn", 0.0857, 0.0714, 0.4226], ["Zn", 0.1991, 0.9343, 0.8486], ["Sc", 0.0546, 0.6514, 0.8457], ["Zn", 0.365, 0.4841, 0.8358], ["Zn", 0.7884, 0.7097, 0.9139], ["Sc", 0.6712, 0.4416, 0.7855], ["Zn", 0.2788, 0.7183, 0.703], ["O", 0.6647, 0.5895, 0.8716], ["Sc", 0.8908, 0.6279, 0.6216], ["Sc", 0.0923, 0.5782, 0.1155], ["Sc", 0.9037, 0.9611, 0.9323], ["Zn", 0.8422, 0.0299, 0.2077], ["O", 0.0383, 0.6095, 0.5202], ["Zn", 0.7599, 0.1229, 0.4585], ["Zn", 0.445, 0.278, 0.7216], ["Sc", 0.4416, 0.512, 0.5364], ["O", 0.7734, 0.6373, 0.0765], ["O", 0.8902, 0.716, 0.7834], ["O", 0.2285, 0.5665, 0.7654], ["Zn", 0.6998, 0.3042, 0.1761], ["O", 0.1405, 0.6255, 0.2906], ["Sc", 0.3273, 0.9093, 0.1816], ["O", 0.8429, 0.0139, 0.3688], ["O", 0.8114, 0.3807, 0.9019], ["Sc", 0.5342, 0.6755, 0.7641], ["Zn", 0.514, 0.4256, 0.2624], ["O", 0.6555, 0.7446, 0.6629], ["O", 0.4026, 0.8015, 0.7912], ["Zn", 0.6563, 0.6823, 0.4911], ["Sc", 0.8564, 0.4829, 0.05], ["O", 0.1843, 0.0175, 0.6991], ["Sc", 0.0451, 0.9149, 0.637], ["Sc", 0.007, 0.3186, 0.2498], ["O", 0.1785, 0.3346, 0.3266], ["O", 0.9252, 0.9684, 0.7531], ["O", 0.4067, 0.5281, 0.3362], ["O", 0.9804, 0.2351, 0.7927], ["Zn", 0.4225, 0.8201, 0.4967], ["O", 0.8941, 0.8112, 0.5764], ["O", 0.0861, 0.9022, 0.4604], ["Sc", 0.5941, 0.6165, 0.0572], ["Zn", 0.9021, 0.8654, 0.4178], ["O", 0.1095, 0.3264, 0.5963], ["O", 0.4409, 0.262, 0.2675], ["O", 0.3476, 0.7433, 0.1312], ["Zn", 0.8501, 0.7676, 0.156], ["Zn", 0.9184, 0.3943, 0.7657], ["Sc", 0.1426, 0.7951, 0.3355], ["Zn", 0.5367, 0.2543, 0.4255], ["O", 0.4025, 0.6827, 0.5904], ["O", 0.4975, 0.5019, 0.7228], ["O", 0.8557, 0.313, 0.1286], ["O", 0.4468, 0.9648, 0.5958], ["Zn", 0.6108, 0.8447, 0.259], ["O", 0.941, 0.8056, 0.0193], ["O", 0.4493, 0.3221, 0.5454], ["Sc", 0.0986, 0.0831, 0.117], ["O", 0.3096, 0.9288, 0.9841], ["Zn", 0.1047, 0.8368, 0.0457], ["O", 0.6067, 0.1911, 0.0794], ["O", 0.1622, 0.6888, 0.9928], ["Zn", 0.5037, 0.3301, 0.0044], ["O", 0.3019, 0.2128, 0.6806], ["O", 0.2686, 0.4721, 0.513], ["O", 0.0378, 0.1447, 0.2742], ["Zn", 0.3927, 0.0713, 0.0117], ["O", 0.2304, 0.4708, 0.1156], ["Zn", 0.535, 0.1203, 0.2238], ["O", 0.5726, 0.2977, 0.8306], ["O", 0.0768, 0.2571, 0.057], ["Sc", 0.6248, 0.9237, 0.0107], ["O", 0.2815, 0.1032, 0.1382], ["Zn", 0.4641, 0.951, 0.7655], ["O", 0.5779, 0.6852, 0.2192], ["O", 0.1469, 0.9098, 0.1968], ["O", 0.7975, 0.1268, 0.87], ["O", 0.9136, 0.0768, 0.0726], ["O", 0.9243, 0.3879, 0.3968], ["O", 0.7958, 0.2521, 0.56], ["O", 0.324, 0.8211, 0.3507], ["O", 0.7884, 0.4698, 0.6587], ["Sc", 0.2634, 0.2955, 0.5111], ["Sc", 0.7809, 0.8628, 0.7028], ["Zn", 0.2445, 0.4884, 0.3227], ["Sc", 0.752, 0.4277, 0.4757], ["O", 0.2505, 0.1286, 0.4383], ["Sc", 0.9068, 0.2326, 0.9683], ["O", 0.811, 0.6012, 0.4521], ["O", 0.6, 0.1011, 0.3918], ["Zn", 0.9652, 0.2741, 0.5197], ["O", 0.7349, 0.9014, 0.1586], ["O", 0.9491, 0.7552, 0.2986], ["Zn", 0.5959, 0.9778, 0.5139], ["Zn", 0.4246, 0.6841, 0.2809], ["Sc", 0.856, 0.1271, 0.6961], ["O", 0.4971, 0.9661, 0.1602], ["O", 0.9967, 0.1083, 0.5716], ["Zn", 0.2843, 0.2072, 0.2759], ["O", 0.5659, 0.7777, 0.9726], ["O", 0.5884, 0.4383, 0.1048]]}, "run_times": ["r²SCAN and HSE06 on the channel's crystal in our DFT code (4 atoms): 11 s on 16 vCPUs (Intel Xeon).", "melt, quench and vibrations of the glass with PET-MAD, 6 runs (121 atoms): 1,532 to 2,779 s each on 4 vCPUs (AMD EPYC, Intel Xeon).", "r²SCAN relaxation of the glass in our DFT code, 6 runs (121 atoms): 198 to 556 s each on 16 vCPUs (AMD EPYC, Intel Xeon).", "levels of the glass in our DFT code, once with HSE06 and twice with dielectric-dependent PBE0, 6 runs (121 atoms): 420 to 1,261 s each on 16 vCPUs (AMD EPYC, Intel Xeon).", "melt and quench of the insulator on the channel with PET-MAD, 10 runs (309 atoms): 1,055 to 1,613 s each on 16 vCPUs (AMD EPYC, Intel Xeon).", "r²SCAN relaxation of the stack in our DFT code, 10 runs (399 atoms): 296 to 3,161 s each on 16 vCPUs (AMD EPYC, Intel Xeon)."]}